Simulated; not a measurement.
{"formula": "CsCuNpTe3", "space_group": "Cmcm", "property": "orbital make-up of the electronic states", "method": {"name": "r²SCAN+rVV10, with Löwdin's projections of the states", "program": "our DFT code", "known_error": "In our tests on 61 crystals, our DFT code and VASP agreed within 0.05 eV on a centre and 1 point on a share nine times in ten, but another choice of orbitals often changes a share by 10 to 60% of itself, and typically moves a centre by 0.1 eV, or by 0.3 for an early metal's d and 0.7 for a metal's p."}, "notes": ["Our DFT code projects the states on free atoms' orbitals, made orthogonal by Löwdin's method, and our own script averages over energy, so counts and shares are approximate.", "A shell's centre is the mean energy of the middle 80% of its filled states, over all its element's atoms, and its marks are the means around their 10% and 90% points. Its count includes its share of the bonds, so a formally empty shell has one too.", "Energies are from the valence-band top, and states are counted down to −12 eV, or −17 for Cs 5p, Np 6d, Te 5s and Te 5p. A shell may have gaps between its marks, so its centre is a mean and needn't be a level. Weight in a distant band can pull a mark far out, and the centre too.", "In reality the 5f states of Np are much changed by spin–orbit coupling and by correlation, which are left out, so their figures are only a rough guide.", "The shares of the highest filled and the lowest empty state are means over any states that are degenerate with them. Those within 0.3 eV can differ, since a flatter band nearby can outweigh that state.", "The rest of the states lies in shells that aren't named, such as most elements' outer s, or in no orbital, as between the atoms. Most metals' empty p shells aren't projected on, so their neighbours' counts and shares take in part of that weight.", "The empty d shell of Cs isn't projected on, so the other atoms' shares take in part of that weight.", "The d shell of Np is wide enough to take in part of the neighbours' states, so its weight in the filled states can be too high.", "These states are calculated without spin–orbit coupling, which would split Cs 5p and Te 5p.", "The remaining notes are on the crystal's structure and ground state.", "A partly filled 5f shell has several states in r²SCAN, and a calculation can end in one that is up to 0.1 eV per atom above the lowest, with another gap and another ranking of the magnetic orders.", "The ground state's moments on neptunium are the spins alone, without the orbital moments that spin–orbit coupling brings. The real moments on neptunium, and their order, may be quite different, or they may vanish.", "With moments on an open 5f shell, the gap in r²SCAN+rVV10 was typically one to two thirds of HSE06's in our tests, both without spin–orbit coupling, which may narrow them.", "r²SCAN+rVV10 can choose the wrong magnetic order, or give one to a crystal that really has none."], "caution": "The crystal's structure or ground state is in some doubt; see the notes after the results.", "values": {"filled_shells": {"Cs 5p": {"electrons_per_atom": 6.0, "centre_eV": -8.43, "lower_mark_eV": -8.7, "upper_mark_eV": -8.3}, "Cu 3d": {"electrons_per_atom": 9.8, "centre_eV": -1.93, "lower_mark_eV": -2.8, "upper_mark_eV": -0.7}, "Np 6d": {"electrons_per_atom": 2.4, "centre_eV": null, "lower_mark_eV": null, "upper_mark_eV": -0.9}, "Np 5f": {"electrons_per_atom": 4.0, "centre_eV": -0.91, "lower_mark_eV": -1.7, "upper_mark_eV": -0.3}, "Te 5s": {"electrons_per_atom": 1.7, "centre_eV": -10.46, "lower_mark_eV": -11.0, "upper_mark_eV": -8.5}, "Te 5p": {"electrons_per_atom": 4.6, "centre_eV": -1.95, "lower_mark_eV": -3.6, "upper_mark_eV": -0.4}}, "shares_within_0.3_eV_of_the_valence_band_top_percent": {"Te 5p": 53, "Np 5f": 21, "Cu 3d": 20, "Np 6d": 3, "the rest": 3}, "shares_within_0.3_eV_of_the_conduction_band_bottom_percent": {"Np 5f": 76, "Te 5p": 15, "Np 6d": 3, "Cu 3d": 2, "Te 5s": 1, "the rest": 3}, "shares_of_the_highest_filled_state_percent": {"Te 5p": 47, "Np 5f": 31, "Cu 3d": 19, "the rest": 2}, "shares_of_the_lowest_empty_state_percent": {"Np 5f": 81, "Te 5p": 11, "Np 6d": 2, "Cu 3d": 1, "Te 5s": 1, "the rest": 5}}, "structure": {"cell": {"a": 4.357, "b": 16.632, "c": 11.431}, "sites": [["Cs", "4c", 0, 0.2578, 0.25], ["Cu", "4c", 0, 0.5351, 0.25], ["Np", "4a", 0, 0, 0], ["Te", "4c", 0, 0.9434, 0.25], ["Te", "8f", 0, 0.3776, 0.56]], "relaxed_in": "r²SCAN+rVV10", "starting_structure": "a calculated one from the Open Quantum Materials Database"}, "ground_state": {"method": "r²SCAN+rVV10", "program": "our DFT code", "energy_above_hull_meV_per_atom": 0, "magnetic_order": "antiferromagnetic"}, "notes_on_the_results": {"notes": ["Part of Np 6d lies far down, among the s bands, which pull its lower mark down to −10.4 eV, and can pull its centre too, which comes out at −3.13 eV, so neither is given as a value.", "The highest energy at which Cs 5p holds most of the states is −8.26 eV, and the next band begins 3.65 eV above that.", "The remaining notes are on the crystal's structure and ground state.", "The ground state's band edges weren't searched for again with spin–orbit coupling, so its gap with that may be too wide."]}, "run_times": {"this_property": ["Our DFT code, r²SCAN+rVV10 single point with density of states (24 atoms, 48 k-points, 245-point k-mesh for the density of states, spin-polarised): 2.4 min on 16 vCPUs (AMD EPYC)."]}}